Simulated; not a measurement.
{"formula": "ErAu", "space_group": "Pm-3m", "property": "relaxed structure and ground state", "method": {"name": "PBEsol", "program": "our DFT code", "in_general": "The crystal is relaxed with density functional theory in our DFT code, a plane-wave PAW code, using PBEsol, a GGA functional, with spin. DFT starts from a learned potential's guess (PET-MAD or PET-OMat) where that lies near the starting structure, and from the starting structure too where the guess goes far. A few collinear magnetic orders are tried wherever a moment survives, and the relaxation keeps the starting symmetry unless such an order lowers it. All this is at 0 K, for perfectly ordered crystals, without zero-point energy, spin–orbit coupling, a Hubbard U or long-range dispersion forces.", "caveats": ["Holding 4f in the core can leave false steps in formation energy against La and Lu, which keep it in the valence. We haven't measured them in PBEsol. A frozen 4f shell overstates the lanthanides' contraction. In our r²SCAN tests against measured cells, insulators' volumes were typically 2% too large with Pr or Nd and 1 to 2% too small with Dy to Tm, against 0.5% too large with Y, La or Lu.", "Our PAW files hold the 4f electrons of Er in the core, as those of a trivalent ion, so its 4f moments and levels are left out unless a method treats that shell by name."]}, "notes": ["Er is calculated as trivalent, with its 4f electrons held in the core, so their moment and levels are left out. Its PAW file is pslibrary's, regenerated by Quantum ESPRESSO 7.5's atomic code with an added f projector that was set by agreement with VASP.", "Holding 4f in the core can leave false steps in formation energy against La and Lu, which keep it in the valence. We haven't measured them in PBEsol. A frozen 4f shell overstates the lanthanides' contraction. In our r²SCAN tests against measured cells, insulators' volumes were typically 2% too large with Pr or Nd and 1 to 2% too small with Dy to Tm, against 0.5% too large with Y, La or Lu."], "structure": {"cell": {"a": 3.509}, "sites": [["Er", "1a", 0, 0, 0], ["Au", "1b", 0.5, 0.5, 0.5]], "relaxed_in": "PBEsol", "starting_structure": "a measured one from the Crystallography Open Database", "before_relaxation": {"space_group": "Pm-3m", "cell": {"a": 3.535}, "sites": [["Er", "1a", 0, 0, 0], ["Au", "1b", 0.5, 0.5, 0.5]]}}, "values": {"volume_Å3_per_atom": 21.61, "density_g_per_cm3": 13.99, "formation_energy_eV_per_atom": -0.895, "band_gap_eV": 0.0, "magnetic_order_without_4f_moments": "none"}, "measured": ["Measured at an unlisted temperature: a = 3.535 Å (McMasters et al., Journal of the Less Common Metals, 1971; COD 1510124). The relaxed volume is 2.2% smaller."], "notes_on_the_results": {"notes": ["Relaxed ErAu: space group Pm-3m, 2 atoms in the primitive cell, 21.61 Å³ per atom, 13.99 g/cm³", "Neighbours: Er has 8 Au at 3.04 Å and 6 Er at 3.51 Å. Au has 8 Er at 3.04 Å and 6 Au at 3.51 Å.", "Formation energy: −0.895 eV per atom, from hcp Er (space group P6_3/mmc) and fcc Au (space group Fm-3m).", "Magnetism: no moments. No lower state came from starting with parallel spins. Er's 4f moment is left out, since its 4f electrons are held in the core.", "Band gap (PBEsol): none, so it is a metal. The density of states at the Fermi level, averaged over about 0.1 eV, is 0.49 per eV per atom."]}, "run_times": {"this_calculation": ["Our DFT code, PBEsol single point, 4 runs (2 atoms): from 1 s (1,372 k-points, light settings) to 2 s (1,372 k-points, spin-polarised, light settings) on 4 vCPUs (AMD EPYC), summing to 7 s.", "Our DFT code, PBEsol relaxation, 2 runs (2 atoms): 6 s (2,048 k-points, 5 steps) and 7 s (5,324 k-points, 4 steps) on 4 vCPUs (AMD EPYC).", "Our DFT code, PBEsol single point with band energies (2 atoms, 11×11×11 k-mesh, bands at 176 k-points): 2 s on 4 vCPUs (AMD EPYC).", "Together these used 88 vCPU-seconds."]}}